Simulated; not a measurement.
{"formula": "K6Ti2O7", "space_group": "P2_1/c", "property": "effective masses", "method": {"name": "r²SCAN without spin–orbit coupling or phonons, as the bare bands' conductivity masses, averaged over each edge's carriers at 300 K", "program": "The DFT code and BoltzTraP2 26.3.1", "known_error": "We have no test on bands as narrow as its holes', whose masses depend strongly on the functional, and whose real carriers often hop as small polarons, while in our tests the electrons' masses of 12 semiconductors were 8% off HSE06's."}, "notes": ["A carrier's mass is the harmonic mean over directions.", "The distance to the next band is the least at one k-point, among the states within 0.1 eV of the edge.", "A density-of-states mass gives the effective density of states at 300 K, and can lie under the conductivity mass where a band isn't parabolic.", "Values are capped at 50 mₑ. A heavier mass is only rough, and the interpolation's noise can make it far too light.", "Coordinates of k are in the reciprocal axes of the conventional cell.", "The remaining notes are on the crystal's structure and ground state.", "In a wide-gap oxide of Ti, V, Nb, Ta, Mo or W, the gap in r²SCAN is typically 0 to 15% below the measured edge of absorption, by our tests."], "structure": {"cell": {"a": 6.552, "b": 9.267, "c": 11.287, "beta": 123.36}, "sites": [["K", "4e", 0.09, 0.2047, 0.2187], ["K", "4e", 0.2948, 0.526, 0.0455], ["K", "4e", 0.4428, 0.1562, 0.067], ["Ti", "4e", 0.1914, 0.6447, 0.6337], ["O", "2a", 0, 0, 0], ["O", "4e", 0.0013, 0.1986, 0.4275], ["O", "4e", 0.2618, 0.5969, 0.8065], ["O", "4e", 0.4655, 0.6745, 0.6356]], "relaxed_in": "r²SCAN", "starting_structure": "a calculated one from the Materials Project"}, "values": {"electron_mass_mₑ": 0.61, "electron_masses_by_direction_mₑ": {"at 24° from the normal to the bc plane": 0.58, "along b": 0.59, "at 4° from [10−1]": 0.67}, "electron_density_of_states_mass_mₑ": 0.6, "effective_density_of_conduction_states_at_300_K_per_cm3": 1.2e+19, "conduction_bottom_at": "Γ", "distance_to_the_next_conduction_band_eV": 0.88, "hole_mass_mₑ": 20, "hole_masses_by_direction_mₑ": {"along b": 14, "along c": 16, "normal to the bc plane": "over 50"}, "hole_density_of_states_mass_mₑ": 18, "effective_density_of_valence_states_at_300_K_per_cm3": 1.9e+21, "valence_top_at": "near k = (0.27, 0, 0.12)", "distance_to_the_next_valence_band_eV": 0.0}, "ground_state": {"method": "r²SCAN", "program": "dft", "energy_above_hull_meV_per_atom": 3, "magnetic_order": "none"}, "notes_on_the_results": {"notes": ["The valence band comes within 0.02 eV of its top at Γ too.", "Holes, whose edge lies at a point near k = (0.27, 0, 0.12): 14.1 mₑ along b, 15.9 along c and 70 normal to the bc plane, with a harmonic mean of 20.3. Their band comes within 0.02 eV of that edge at Γ, where the gap counts as direct. Their density-of-states mass, with all bands and valleys, is 17.8 mₑ. At the edge's own wavevector, the next band lies 0.07 eV lower. Among the states within 0.1 eV of the edge, that vertical distance falls to zero.", "The remaining notes are on the crystal's structure and ground state.", "The crystal's relaxation began in space group Pc with 30 atoms in the primitive cell, and ended within 0.03 Å of the higher symmetry of space group P2_1/c."]}, "run_times": {"this_property": ["r²SCAN single point with band energies, 5 runs (30 atoms, 16 k-points): from 24 s (bands at 38 k-points) to 1.9 min (bands at 320 k-points) on 16 vCPUs (AMD EPYC), summing to 5.9 min.", "r²SCAN single point with band energies (30 atoms, 16 k-points, bands at 1 k-point): 28 s on 4 vCPUs (AMD EPYC).", "BoltzTraP2, band interpolation and Boltzmann transport (30 atoms, 13 bands, 369 irreducible k-points): 5 s on 4 vCPUs (AMD EPYC).", "Together these used 96 vCPU-minutes."]}}